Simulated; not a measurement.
{"formula": "ZnCo2F6", "space_group": "P-31m", "property": "relaxed structure and formation energy", "method": {"name": "r²SCAN+U (U = 2.3 eV on Co)", "program": "dft", "known_error": "On oxides and halides with a U in our tests, it missed measured formation enthalpies by 0.03 eV per atom and volumes by 1% on average. Its competing phases and elements may have used one too. Put on one zero, their energies agreed within 0.13 meV per atom in nine of ten, but about one magnetic run in fifty ended in another state."}, "notes": ["A learned potential took the relaxation's first steps, and DFT finished it. No distortion of lower symmetry was looked for, except any that an order of spins or orbitals brings, so the crystal may be unstable against one.", "The hull is built from a list of measured and predicted phases of these elements, in the same method. Most of those were relaxed by a learned potential and then loosely by DFT, which in a few left the potential's cell as it was.", "The energies of the metals with a U, and of O₂, F₂ and Cl₂, each have a shift that is fitted to measured formation enthalpies.", "In our tests on fluorides of Cr and Co, the method favoured the metal's higher valence by about 0.2 eV per metal atom, which bears on the energy above the hull.", "The formation energy is relative to hcp Zn, Co's fitted energy and F₂'s fitted energy.", "Our list of phases has no other structure of this formula, so none was compared.", "Its gap is called direct or indirect in the zone of the magnetic cell, which is twice as large as the crystal's primitive cell and folds its bands.", "In our tests on five chlorides and bromides, the gap in r²SCAN with a U was up to 1.5 eV too narrow. We have tested no fluoride, whose gap may be several eV too narrow.", "r²SCAN+U can choose the wrong magnetic order, or give one to a crystal that really has none."], "caution": "Some of these results are doubtful; see the notes after them.", "structure": {"cell": {"a": 5.189, "c": 4.392}, "sites": [["Zn", "1a", 0, 0, 0], ["Co", "2d", "1/3", "2/3", 0.5], ["F", "6k", 0.3304, 0, 0.2562]], "relaxed_in": "r²SCAN+U (U = 2.3 eV on Co)", "before_relaxation": {"source": "a calculated one from the Alexandria database", "space_group": "P-31m", "cell": {"a": 5.239, "c": 4.5}, "sites": [["Zn", "1a", 0, 0, 0], ["Co", "2d", "1/3", "2/3", 0.5], ["F", "6k", 0.3324, 0, 0.258]]}}, "values": {"formation_energy_eV_per_atom": -2.41, "energy_above_hull_meV_per_atom": 34, "band_gap_eV": 3.71, "gap_is_direct": true, "least_direct_gap_eV": 3.71, "density_g_per_cm3": 4.82, "volume_Å3_per_atom": 11.38, "magnetic_order": "antiferromagnetic", "kind_of_order_is_decided_in_this_method": true, "net_moment_μB_per_formula_unit": 0.0, "dimensions_of_bonding": 3, "is_polar": false, "nearest_neighbours_Å": {"Co–F": 2.04, "Zn–F": 2.05}, "neighbours": {"Zn": "6 F at 2.05 Å [ZnF₆ octahedron]", "Co": "6 F at 2.04 Å [CoF₆ octahedron, angles 84 to 95°]", "F": "2 Co at 2.04 Å and 1 Zn at 2.05 Å"}, "shortest_distances_of_other_pairs_Å": {"Co–Co": 3.0, "Zn–Co": 3.71}, "lowest_mixture_of_other_formulas": [{"formula": "CoF2", "space_group": "P4_2/mnm", "share_of_atoms": 0.667, "formation_energy_eV_per_atom": -2.363, "structure_is_from": "the Materials Project"}, {"formula": "ZnF2", "space_group": "P4_2/mnm", "share_of_atoms": 0.333, "formation_energy_eV_per_atom": -2.605, "structure_is_from": "the Materials Project"}], "energy_above_that_mixture_meV_per_atom": 34}, "notes_on_the_results": {"notes": ["Through its 6 F, Zn shares corners with 12 Co. Through its 6 F, Co shares edges with 3 Co, and corners with 6 Zn.", "Occupations of the d shells' natural orbitals, out of 1 for each spin, with U = 2.3 eV on Co: Co, majority 1.00 × 5 and minority 1.00 × 2, 0.09 × 2, 0.03.", "The electrons with a U may settle in several states, and this is the lowest that a search found in this cell."]}, "run_times": {"relaxation_and_ground_state": ["The learned potential PET-OMat, first guess at the structure, which DFT may not use (9 atoms): 8 s on 4 vCPUs (AMD EPYC).", "r²SCAN+U single point, 18 runs: from 6 s (9 atoms, 96 k-points, light settings) to 16 s (9 atoms, 441 k-points, spin-polarised) on 4 vCPUs (AMD EPYC), summing to 3.5 min.", "r²SCAN+U single point, 2 runs (spin-polarised): 7 s (18 atoms, 245 k-points) and 10 s (36 atoms, 48 k-points, light settings) on 16 vCPUs (AMD EPYC).", "r²SCAN+U search for the lowest filling of the orbitals, 2 runs (spin-polarised, light settings): 13 s (18 atoms, 18 k-points) and 21 s (9 atoms, 36 k-points) on 4 vCPUs (AMD EPYC).", "r²SCAN+U relaxation (9 atoms, 96 k-points, spin-polarised, 6 steps): 23 s on 4 vCPUs (AMD EPYC).", "r²SCAN+U single point with band energies, 2 runs (18 atoms, 245 k-points, spin-polarised): 12 s (bands at 3 k-points) and 16 s (bands at 51 k-points) on 16 vCPUs (AMD EPYC).", "Together these used 30 vCPU-minutes."]}}